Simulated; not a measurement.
{"formula": "CsErCdTe3", "space_group": "Cmcm", "property": "point defect", "of": {"defect": "Cd vacancy"}, "method": {"name": "r²SCAN+rVV10 supercell at one k-point, searched from several starting structures in PBEsol, corrected for its size, and set against HSE06's band edges", "program": "VASP 6.6.1, with our DFT code for the band edges and the permittivity, and pydefect 0.10.1 for the correction", "known_error": "This sort of defect wasn't checked systematically, but donors' levels deeper than 0.1 eV were 0.4 eV from measured ones on average, and anion vacancies' 0.6 eV, and localised holes were up to 0.8 eV too deep; formation energies were 0.5 eV off for Schottky and Frenkel pairs, nearly all in halides, and a like calculation of neutral oxygen vacancies was 0.8 eV off."}, "notes": ["Charges from +2 to −2 were calculated, in a supercell of 48 atoms whose images lie 10.7 Å apart. There, at one mean-value k-point, away from Γ, VASP relaxed 25 defect structures with PBEsol, and then, with r²SCAN+rVV10, the best at each charge that the defect held. A relaxation stops, often at its first step in the second functional, once it is predicted to gain under 4 meV more in the first or 8 meV in the second, and that gain is counted. One that runs out of steps may have up to 50 meV left. The size correction (after Kumagai and Oba) uses a static permittivity of 7.3 to 14.3 by axis.", "At a charge of 0 or above, the vacancy's holes can bond the anions around it in many ways. So further starting structures brought those anions together, or moved one towards the empty site. The most promising new structures, if any, were also relaxed in r²SCAN+rVV10, and count where it finds them clearly lower. A still lower one isn't ruled out.", "The remaining notes are on the crystal's structure and ground state.", "Er is calculated as trivalent, with its 4f electrons held in the core, so their moment and levels are left out. Its PAW file is pslibrary's, regenerated with an added f projector that was set by agreement with VASP.", "The gap in r²SCAN+rVV10 is typically 20 to 30% too narrow, by our tests.", "With spin–orbit coupling a gap in r²SCAN+rVV10 is usually too narrow, so it needn't be nearer the real one than the gap without.", "The ground state's values with spin–orbit coupling are our DFT code's without it, plus the changes that VASP finds in r²SCAN, since our DFT code can't add it with our PAW files that hold 4f electrons in the core."], "caution": "Some of these results are doubtful; see the notes after them.", "structure": {"cell": {"a": 4.465, "b": 16.732, "c": 11.707}, "sites": [["Cs", "4c", 0, 0.2511, 0.25], ["Er", "4a", 0, 0, 0], ["Cd", "4c", 0, 0.5416, 0.25], ["Te", "4c", 0, 0.9362, 0.25], ["Te", "8f", 0, 0.3762, 0.5435]], "relaxed_in": "r²SCAN+rVV10", "starting_structure": "a measured one from the Crystallography Open Database"}, "values": {"host_band_gap_eV": 2.2, "stable_charges": [0, -1, -2], "transition_levels": [{"charges": "0/-1", "above_valence_band_eV": null, "below_conduction_band_eV": null}, {"charges": "-1/-2", "above_valence_band_eV": 0.77, "below_conduction_band_eV": 1.43, "kind": "hole localised at the defect"}], "formation_energy_with_fermi_level_at_valence_band_top_eV": {"+2": 1.7, "0": 1.24, "-1": 1.6, "-2": 2.36}, "formation_energy_with_fermi_level_in_mid_gap_eV": 0.17, "growth_for_these_energies": {"favours_the_defect": "most", "chemical_potentials_from_elements_at_0_K_eV": {"Cd": -1.11}, "in_equilibrium_with": ["solid CsErTe₂ (structure by analogy)", "solid CsErTe₄ (structure by analogy)"]}, "opposite_growth": {"chemical_potentials_from_elements_at_0_K_eV": {"Cd": 0.0}, "in_equilibrium_with": ["elemental Cd"], "adds_to_formation_energy_eV": 1.11}, "unpaired_electrons": {"0": 0, "-1": 1, "-2": 0}, "capture_of_a_carrier": {"charge_before": -1, "captures": "electron", "zero_phonon_line_eV": 1.43, "relaxation_energy_eV": 0.55, "mean_phonon_energy_meV": 11, "huang_rhys_factor": 51.2, "classical_barrier_to_nonradiative_capture_eV": 0.36, "emission_peak_if_radiative_eV": 0.88, "emission_width_at_300_K_eV": 0.4}}, "ground_state": {"method": "r²SCAN+rVV10", "program": "our DFT code", "energy_above_hull_meV_per_atom": 0, "magnetic_order_without_4f_moments": "none"}, "notes_on_the_results": {"notes": ["Aligned by the mean electrostatic potential, HSE06's valence-band top lies 0.21 eV below r²SCAN+rVV10's, and its conduction-band bottom 0.15 eV above r²SCAN+rVV10's, whose gap is 1.84 eV with the supercell's settings. These values leave out spin–orbit coupling, which narrows the ground state's gap by 0.26 eV. The 4f electrons of Er are held in the core, so any band edge, level or trapping that they would bring is left out. Unless it is said below, a deep level stays put while those edges move, so its depth changes by that edge's shift.", "The level (0/−1) isn't settled, since if the localised hole comes out too deep, it comes out too near the valence band. The crossing (0/−2) doesn't depend on that, and lies 0.56 eV above the valence-band top. At the level (−1/−2) the hole is localised on a pair of Te that were 4.47 Å apart. Its energy is taken from the orbital that it empties, in the distorted cell with that orbital filled, since r²SCAN would spread it out, and moves with the valence-band top from r²SCAN to HSE06. No positive state was found to be stable in the gap (though the crossing (+2/0) lies only 0.23 eV inside the valence band).", "At a charge of −2, its 4 nearest Te (at first 2.78 to 2.85 Å away) move about 0.05 Å inwards. At a charge of 0, one Te atom nearby moves 1.0 Å towards the site, and then has 1 Te at 2.82 Å and 2 Er at 3.03 to 3.22 Å, while one other Te atom moves 0.9 Å towards the site. At a charge of −1 the defect has the localised hole. It is shared by two Te, which close from 4.47 to 3.87 Å and hold 50% and 25% of its orbital.", "At a charge of +2 it or the atoms near it can rearrange, but the best such structure that was found misses being stable by 0.45 eV where it comes nearest: one Te atom nearby moves 1.7 Å towards the site, and then has 2 Te at 2.80 Å and 1 Cd at 3.18 Å.", "At a charge of −1 the defect can capture an electron from the conduction-band bottom, which frees 1.43 eV. The atoms then move, by 8.0 amu^½ Å in mass-weighted distance, and give 0.55 eV to phonons, so the emission peaks at 0.88 eV. Of that relaxation, 0.13 eV is the correction for the cell's size, mostly for the ions' polarisation beyond it. The motion and its forces are only those within the cell. By the forces that set off that motion, the phonons' mean energy is 11 meV, and so the Huang–Rhys factor is 51. That makes the band 0.18 eV wide at half its height in the cold, and 0.40 eV at 300 K. The two states' parabolas cross 0.36 eV up, which is the classical barrier to capture without light. Any error in HSE06's gap passes into these energies. Stiff modes rule the phonons' mean energy, so the Huang–Rhys factor is a lower bound. In our tests in GaN, this method's emission peaks were 0.15 to 0.9 eV too low.", "These numbers aren't settled, and are only for information. Counted from the valence-band top, the runs put the level (0/−1) at 0.35 eV.", "With the Fermi level less than 1.02 eV below the conduction-band bottom its energy is below zero, so it would form until it had pushed the Fermi level back.", "The charge −1 is stable by only 0.21 eV, which is within this method's error, so it may not be stable at all. Only the nearest neighbours are listed, so longer bonds may be left out.", "The remaining notes are on the crystal's structure and ground state.", "The ground state's band edges weren't searched for again with spin–orbit coupling, so its gap with that may be too wide."]}, "run_times": {"this_property": ["Our DFT code, r²SCAN single point, 2 runs (12 atoms): 7 s (24 k-points) and 13 s (120 k-points) on 4 vCPUs (AMD EPYC).", "Our DFT code, r²SCAN single point with band energies (12 atoms, 24 k-points, bands at 48 k-points): 9 s on 16 vCPUs (AMD EPYC).", "Our DFT code, r²SCAN single point with band energies, 2 runs (12 atoms): 7 s (24 k-points, bands at 8 k-points) and 11 s (81 k-points, bands at 4 k-points) on 4 vCPUs (AMD EPYC).", "Our DFT code, HSE06 single point with band energies (12 atoms, 24 k-points, bands at 1 k-point): 2.1 min on 16 vCPUs (Intel Xeon).", "Our DFT code, r²SCAN DFPT Γ-point phonons, permittivity and Born charges with their ground state (12 atoms, 48 k-points, 256-point k-mesh for the field's response in a reduced basis): 13 min on 16 vCPUs (Intel Xeon).", "pydefect, finite-size charge corrections, 27 runs: 2 to 4 s each on 4 vCPUs, summing to 75 s.", "Its runs, timed or not, include those on the perfect crystal, and any on an element, but not those behind its hull of competing phases."]}}